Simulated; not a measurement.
{"formula": "CdZnSeS", "space_group": "R3m", "property": "Pockels effect", "method": {"name": "r²SCAN perturbation theory for χ⁽²⁾, the Raman tensors, the Born charges and the vibrations at Γ, in a clamped cell at 0 K and at low optical frequency", "program": "The DFT code, with our own scripts for combining those by Veithen, Gonze and Ghosez's formula", "known_error": "In our tests on three crystals whose gaps in r²SCAN are under 1.5 eV, CdSe's r was 0.9 times the measured one, GaAs's 1.4 times, and CuCl's had the wrong sign."}, "notes": ["r is in Voigt's notation, with x along a and z along c. Symmetry gives the entries that aren't listed, and all change sign in the inverted crystal.", "Each largest value is over all polarisations of the light and directions of the field. The field's sense, which isn't given, is the one that makes r positive, and its parts' signs follow that.", "A field E changes the refractive index n by −n³rE/2.", "The remaining notes are on the crystal's structure and ground state.", "The gap in r²SCAN is typically 20 to 30% too narrow, by our tests."], "values": {"largest_r_pm_per_V": 4.47, "largest_n3r_pm_per_V": 69.3, "largest_n3r_over_the_permittivity_along_the_field_pm_per_V": 7.35, "of_the_largest_r": {"light_polarised": "along c", "field": "along c", "electrons_part_pm_per_V": 4.11, "ions_part_pm_per_V": 0.36, "clamped_permittivity_along_the_field": 9.42, "vibrations_that_give_most": [{"frequency_cm-1": 210, "part_pm_per_V": 0.43, "kinetic_energy": "51% on Se and 44% on Zn"}, {"frequency_cm-1": 277, "part_pm_per_V": -0.33, "kinetic_energy": "86% on S"}, {"frequency_cm-1": 162, "part_pm_per_V": 0.26, "kinetic_energy": "52% on Cd, 33% on Zn and 14% on Se"}]}, "r_pm_per_V": {"r33": -4.47, "r22": 1.94, "r51": 0.75, "r13": 0.42}, "electrons_parts_pm_per_V": {"r33": -4.11, "r22": 1.03, "r51": 0.14, "r13": 0.15}, "ions_parts_pm_per_V": {"r33": -0.36, "r22": 0.91, "r51": 0.6, "r13": 0.27}, "refractive_indices_for_light_polarised": {"across c": 2.463, "along c": 2.493}}, "structure": {"cell": {"a": 4.045, "c": 20.293}, "sites": [["Cd", "3a", 0, 0, 0], ["Zn", "3a", 0, 0, 0.4908], ["Se", "3a", 0, 0, 0.6111], ["S", "3a", 0, 0, 0.1246]], "relaxed_in": "r²SCAN", "starting_structure": "a calculated one from the Alexandria database"}, "ground_state": {"method": "r²SCAN", "program": "dft", "energy_above_hull_meV_per_atom": 86, "magnetic_order": "none"}, "notes_on_the_results": {"notes": ["The electrons' response keeps r²SCAN's own gap, which is about 1.1 eV on its k-mesh, though a mesh can miss the band edges. The cell is clamped, as above its acoustic resonances, so the part that a piezoelectric strain adds is left out.", "The product n³r is largest for about the same light and field as r.", "The ratio of n³r to the clamped permittivity along the field is largest for about the same light and field as r."]}, "run_times": {"this_property": ["r²SCAN DFPT Raman tensors and χ⁽²⁾ with their ground state (4 atoms, 6×6×6 k-mesh, 12×12×12 k-mesh for the density and further k-points of its own for the field's response): 2.0 min on 16 vCPUs (AMD EPYC).", "r²SCAN DFPT Γ-point phonons, permittivity and Born charges with their ground state (4 atoms, 256 k-points, 864-point k-mesh for the density and further k-points of its own for the field's response): 25 s on 16 vCPUs (AMD EPYC).", "Together these used 38 vCPU-minutes."]}}